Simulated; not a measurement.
{"formula": "Sn2S3", "space_group": "P2_1/m", "property": "surface energy and band edges", "of": {"face": "(0 0 1)", "terminations": ["Sn, with S at 0.84 Å beneath it as cut", "S, with Sn at 0.32 Å beneath it as cut"]}, "method": {"name": "r²SCAN+rVV10 on a slab, with HSE06 for the band edges that are marked so", "program": "dft", "known_error": "In our tests on ten faces, ionisation energies were on average 0.4 eV off in HSE06 and 0.8 in r²SCAN, and up to 1.1 and 1.7 too low (MgO), and seven faces' affinities 0.3 and 0.4 eV off on average, and up to 0.9 and 1.2; the surface energy is untested."}, "notes": ["Layers, chains or molecules can stay where the learned potential left them, with forces under the limit, so the outer atoms' moves are unsure.", "The cut breaks 3.5 Sn–S (2.66 Å) bonds per nm², besides 7.0 Sn–S (3.13 Å) contacts, for the two new faces together.", "The slab's two sides differ, so its energy and stress are their means, and any pair of numbers is in the order of the terminations.", "The slab is bare and stoichiometric. A learned potential (PET-OMat) chose its cut and starting positions, from which r²SCAN+rVV10 relaxed it, with its middle held. A reconstruction may have been missed.", "The values leave out spin–orbit coupling."], "caution": "The crystal's structure or ground state is in some doubt; see the notes after the results.", "values": {"mean_surface_energy_J_per_m2": 0.32, "ionisation_energy_eV": [4.93, 5.63], "electron_affinity_eV": [4.39, 5.08], "ionisation_energy_hse06_eV": [5.14, 5.84], "electron_affinity_hse06_eV": [4.19, 4.89], "mean_tensile_surface_stress_averaged_over_directions_N_per_m": 0.6, "outer_atoms_move_out_from_slab_middle_A": [{"Sn": -0.11}, {"S": -0.07}]}, "measured": ["Measured on Sn2S3 (Pnma): electron affinity 3.56 eV (single crystal, 300 K, XPS and IPES).", "Measured on Sn2S3 (Pnma): ionisation energy 4.66 eV (single crystal, 300 K, XPS).", "Measured on Sn2S3 (Pnma): ionisation energy 4.66 eV (single crystal, XPS valence band edge and secondary electron cutoff)."], "structure": {"cell": {"a": 7.651, "b": 3.755, "c": 8.511, "beta": 98.19}, "sites": [["Sn", "2e", 0.1163, 0.25, 0.3408], ["Sn", "2e", 0.6715, 0.25, 0.1319], ["S", "2e", 0.1152, 0.25, 0.8987], ["S", "2e", 0.5564, 0.25, 0.8297], ["S", "2e", 0.7972, 0.25, 0.4401]], "relaxed_in": "r²SCAN+rVV10", "starting_structure": "a calculated one from the Alexandria database", "slab": {"atoms": 30, "thickness_A": 25.3, "surface_cell": {"a": 3.76, "b": 7.65, "gamma": 90.0}}}, "ground_state": {"method": "r²SCAN+rVV10", "program": "dft", "energy_above_hull_meV_per_atom": 72, "magnetic_order": "none"}, "notes_on_the_results": {"notes": ["The remaining notes are on the crystal's structure and ground state.", "The crystal lies 72 meV per atom above another structure of this formula, a measured one (COD 9011236) in space group Pnma.", "At its size, the gap in r²SCAN+rVV10 is typically 20 to 40% too narrow, by our tests, and can be under half the real one."]}, "run_times": {"this_property": ["The learned potential PET-OMat, first guess at the structure, which DFT may not use (10 atoms): 12 s on 4 vCPUs (Intel Xeon).", "The learned potential PET-OMat, screening and relaxations of candidate slabs, 3 runs (at most 128 atoms): from 42 s (1 face) to 4.3 min (14 faces) on 16 vCPUs, summing to 6.1 min.", "r²SCAN+rVV10 relaxation in a fixed cell, 8 runs (18 k-points, cell with vacuum): from 25 s (20 atoms, 7 steps) to 52 s (30 atoms, 8 steps) on 16 vCPUs (Intel Xeon), summing to 4.8 min.", "r²SCAN+rVV10 single point, 19 runs: from 5 s (10 atoms, 160 k-points) to 2.9 min (60 atoms, 64 k-points, cell with vacuum) on 16 vCPUs, summing to 13 min.", "r²SCAN+rVV10 single point, 5 runs: from 13 s (10 atoms, 128 k-points) to 26 s (20 atoms, 10 k-points, cell with vacuum) on 4 vCPUs (Intel Xeon), summing to 1.8 min.", "r²SCAN+rVV10 single point with band energies, 4 runs (cell with vacuum): from 51 s (40 atoms, 24 k-points, bands at 21 k-points) to 81 s (30 atoms, 32 k-points, bands at 26 k-points) on 16 vCPUs (Intel Xeon), summing to 4.3 min.", "r²SCAN+rVV10 single point with band energies, 2 runs (10 atoms, bands at 1 k-point): 9 s (80 k-points) and 11 s (72 k-points) on 4 vCPUs (Intel Xeon).", "HSE06 single point with band energies (10 atoms, 72 k-points, bands at 5 k-points): 26 s on 16 vCPUs (AMD EPYC).", "HSE06 single point, 4 runs (cell with vacuum): from 62 s (20 atoms, 15 k-points) to 1.8 min (20 atoms, 10 k-points) on 16 vCPUs (Intel Xeon), summing to 5.5 min.", "Together these used 9.2 vCPU-hours.", "These runs were for 5 cuts of its faces together."]}}